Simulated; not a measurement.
{"formula": "FeTiO3", "space_group": "R-3", "property": "relaxed structure and ground state", "method": {"name": "r²SCAN", "program": "VASP 6.6.1", "in_general": "The crystal is relaxed with density functional theory in VASP, a plane-wave PAW code, using r²SCAN, a meta-GGA functional, with spin. DFT starts from a learned potential's guess (PET-MAD or PET-OMat) where that lies near the starting structure, and from the starting structure too where the guess goes far. A few collinear magnetic orders are tried wherever a moment survives, and the relaxation keeps the starting symmetry unless such an order lowers it. All this is at 0 K, for perfectly ordered crystals, without zero-point energy, spin–orbit coupling, a Hubbard U or long-range dispersion forces. VASP gives the energies, forces and stresses, and our own optimiser moves the atoms and the cell, with the stress corrected for the finite cutoff."}, "values": {"volume_Å3_per_atom": 10.26, "density_g_per_cm3": 4.91, "formation_energy_eV_per_atom": -2.555, "cohesive_energy_eV_per_atom": 6.11, "band_gap_eV": 0.1, "least_direct_gap_eV": 0.2, "magnetic_order": "ferromagnetic", "net_spin_moment_μB_per_formula_unit": 4.0, "largest_atomic_spin_moment_μB": 3.51}, "structure": {"cell": {"a": 5.084, "c": 13.747}, "sites": [["Fe", "6c", 0, 0, 0.149], ["Ti", "6c", 0, 0, 0.3503], ["O", "18f", 0.0134, 0.3632, 0.9198]], "relaxed_in": "r²SCAN", "starting_structure": "a measured one from the Crystallography Open Database", "before_relaxation": {"space_group": "R-3", "cell": {"a": 5.088, "c": 14.091}, "sites": [["Fe", "6c", 0, 0, 0.1446], ["Ti", "6c", 0, 0, 0.3536], ["O", "18f", 0.0162, 0.373, 0.9217]]}}, "measured": ["Measured at an unlisted temperature: a = 5.088 Å and c = 14.091 Å (Yamanaka et al., Physics and Chemistry of Minerals, 2007; COD 9010912). The relaxed volume is 2.6% smaller. In the measured cell, the relaxed fractional coordinates put every atom within 0.07 Å of its measured place."], "notes_on_the_results": {"notes": ["Relaxed FeTiO₃: space group R-3, 10 atoms in the primitive cell, 10.26 Å³ per atom, 4.91 g/cm³", "Neighbours: Fe has 6 O (3 at 2.05 and 3 at 2.14 Å) [FeO₆ octahedron, angles 80 to 100°]. Ti has 6 O (3 at 1.90 and 3 at 2.07 Å) [TiO₆ octahedron, angles 83 to 101°]. O has 2 Ti at 1.90 and 2.07 Å and 2 Fe at 2.05 and 2.14 Å. The shortest Fe–Ti distance is 2.77 Å, Ti–Ti 2.97 Å and Fe–Fe 2.98 Å.", "Formation energy: −2.555 eV per atom, from ferromagnetic bcc Fe (space group Im-3m), ω-Ti (space group P6/mmm, lower in r²SCAN than its usual form) and O₂ molecules.", "Cohesive energy: 6.11 eV per atom, from free atoms. The elements' own are Fe 4.66, Ti 4.67, O 2.81.", "Magnetism: ferromagnetic, with a net moment of 4.00 μB per formula unit (μ₀M = 0.909 T). The moments within atomic spheres, whose radii are about 0.4 of each atom's shortest bond and so grow with it, are Fe 3.51, Ti −0.04, O 0.09 μB.", "This is the lowest state found from ten collinear starts. On the structure relaxed from parallel spins, rougher runs with fewer k-points give the states these energies in meV per Fe, by the share of Fe–Fe pairs that are opposed: parallel, 0; none at 2.98 Å and half at 4.10 Å, +12.1; none at 2.98 Å and all at 4.10 Å, +23; 1/3 at 2.98 Å and all at 4.10 Å, +44; all at 2.98 Å and all at 4.10 Å, +104. With each relaxed and with the full k-points, the best other state of short period lies 23 meV per Fe higher. An order that turns over less often, as with two layers up and two down, or unevenly, as with one spin in four, lies closer to parallel spins, at +11.6 meV per Fe with the full k-points, but isn't counted as the best other state. The list leaves out further states, from +45 up.", "Band gap (r²SCAN): 0.10 eV, indirect, from the zone-boundary point k = (0, 0, 1.5) to Γ. Both edges belong to the minority spin. The least direct gap within one spin is 0.20 eV, at Γ. Here k is in the reciprocal axes of the conventional cell."]}, "run_times": {"this_calculation": ["VASP, r²SCAN single point, 9 runs (light settings): from 80 s (10 atoms, 98 k-points) to 11 min (20 atoms, 49 k-points, spin-polarised) on 4 vCPUs, summing to 38 min.", "VASP, r²SCAN single point, 9 runs (spin-polarised): from 2.3 min (10 atoms, 6×6×6 k-mesh) to 56 min (20 atoms, 128 k-points) on 16 vCPUs, summing to 2.9 h.", "The learned potential PET-OMat, finite-difference Hessian to precondition DFT's relaxation, 3 runs: from 7 s (10 atoms) to 13 s (40 atoms) on 4 vCPUs (AMD EPYC), summing to 30 s.", "VASP, r²SCAN relaxation, 3 runs (spin-polarised): from 9.5 min (10 atoms, 6×6×6 k-mesh, 4 steps) to 32 min (40 atoms, 25 k-points, 3 steps) on 16 vCPUs, summing to 51 min.", "VASP, r²SCAN single point with band energies (10 atoms, 256 k-points, bands at 261 k-points, spin-polarised): 16 min on 16 vCPUs (AMD EPYC).", "Together these used 67 vCPU-hours."]}}